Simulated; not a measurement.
{"series": "Responses to fields and strains: HfO2 with 12 X on cation sites, in a cell of 32 formula units, stress-free", "what_changes": "the element X", "about": "These values are gathered from the members' own records, and the series may have further members that aren't given here. A pair of members is compared in the methods that have both. The methods disagree on it if two put it in opposite orders, each by more than any stated margin, and it's otherwise too close to tell if one is within that margin. Signs are counted likewise. A percentage is null where the mean size is within the margin. Agreement between methods doesn't show that they're right.", "quantities": [{"quantity": "the tetragonal phase's mean static permittivity", "methods_and_checks": ["DFT, for one domain at 0 K, from structures that the learned potential PET-MAD proposed. Each functional has its own relaxations. Against measurements, the static permittivity of stress-free cells in r²SCAN+rVV10 had errors of −31 to +145% (8 values) in HfO2 and its alloys and −11 to +27% (6 values) in ZrO2 and its alloys."], "members": [{"member": "Ce", "note": "In every method the tetragonal cell has distorted with the cell's own period, and only 25 to 35% of the Hf and Zr that could have eight bonds keep them. That can halve its permittivity.", "r²SCAN+rVV10": 30.3, "r²SCAN": 31.2, "PBEsol": 32.2, "LDA": 33.7, "HSE06": 30.7}, {"member": "Ti", "note": "No value in r²SCAN+rVV10. It relaxed to a structure nearer to the Pbcn phase."}, {"member": "Sn", "note": "In every method the tetragonal cell has distorted with the cell's own period, and only 55 to 65% of the Hf and Zr that could have eight bonds keep them. That can halve its permittivity. The tetragonal phase's ions don't respond linearly to fields of ±1 MV/cm in r²SCAN+rVV10, so its linear values may hold only for much smaller ones.", "r²SCAN+rVV10": 33.9, "r²SCAN": 31.3, "PBEsol": 35.5, "LDA": 39.3, "HSE06": 30.6}, {"member": "Ge", "note": "No value in r²SCAN+rVV10. It relaxed to a structure nearer to the Pbcn phase."}], "agreement": {"margin": 0.3, "all methods": {"on_each_member's_sign": {"agree": 2, "disagree": 0}, "on_each_pair's_order": {"agree": 0, "disagree": 0, "too_close_to_tell": 1}}, "r²SCAN against r²SCAN+rVV10": {"on_each_member's_sign": {"agree": 2, "disagree": 0}, "on_each_pair's_order": {"agree": 0, "disagree": 0, "too_close_to_tell": 1}, "mean_difference": -0.85, "mean_absolute_difference_as_percent_of_the_mean_size": 5.5, "mean_absolute_difference_in_changes_between_members_as_percent_of_their_mean_size": 97.2}, "PBEsol against r²SCAN+rVV10": {"on_each_member's_sign": {"agree": 2, "disagree": 0}, "on_each_pair's_order": {"agree": 1, "disagree": 0}, "mean_difference": 1.75, "mean_absolute_difference_as_percent_of_the_mean_size": 5.5, "mean_absolute_difference_in_changes_between_members_as_percent_of_their_mean_size": 8.3}, "LDA against r²SCAN+rVV10": {"on_each_member's_sign": {"agree": 2, "disagree": 0}, "on_each_pair's_order": {"agree": 1, "disagree": 0}, "mean_difference": 4.4, "mean_absolute_difference_as_percent_of_the_mean_size": 13.7, "mean_absolute_difference_in_changes_between_members_as_percent_of_their_mean_size": 55.6}, "HSE06 against r²SCAN+rVV10": {"on_each_member's_sign": {"agree": 2, "disagree": 0}, "on_each_pair's_order": {"agree": 0, "disagree": 0, "too_close_to_tell": 1}, "mean_difference": -1.45, "mean_absolute_difference_as_percent_of_the_mean_size": 5.8, "mean_absolute_difference_in_changes_between_members_as_percent_of_their_mean_size": 102.8}}}, {"quantity": "the monoclinic phase's mean static permittivity", "methods_and_checks": ["DFT, for one domain at 0 K, from structures that the learned potential PET-MAD proposed. Each functional has its own relaxations. Against measurements, the static permittivity of stress-free cells in r²SCAN+rVV10 had errors of −31 to +145% (8 values) in HfO2 and its alloys and −11 to +27% (6 values) in ZrO2 and its alloys."], "members": [{"member": "Ce", "note": "No value in r²SCAN+rVV10. It relaxed to a structure nearer to the tetragonal phase."}, {"member": "Ti", "r²SCAN+rVV10": 23.5, "r²SCAN": 24.2, "PBEsol": 24.0, "LDA": 22.9, "HSE06": 23.8}, {"member": "Sn", "note": "In every method the monoclinic cell lies 25 to 31% of the way from the pure phase to another monoclinic variant or the tetragonal phase, so its permittivity can be far from an undistorted one's.", "PBEsol": 20.2, "LDA": 19.2}, {"member": "Ge", "note": "No value in r²SCAN+rVV10. It relaxed to a structure nearer to the Pbcn phase."}]}]}